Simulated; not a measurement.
{"formula": "Zn2As2O7", "space_group": "C2/c", "property": "Bader charges", "method": {"name": "r²SCAN, with Bader's analysis of the density", "program": "our DFT code", "known_error": "In our tests on over 100 crystals, our DFT code's and VASP's mean charges of an element differed by 0.01 e in the median, and by about 0.3 e at most, in perchlorates, where our DFT code's match a calculation with all the electrons."}, "notes": ["A Bader charge is not an oxidation state: in a salt it's usually smaller, and in an alloy it also counts how the atoms share the space.", "Our own script averages the atoms' charges, and gives any maximum of the density on a bond between two like atoms of a non-metal or metalloid to those atoms.", "The remaining notes are on the crystal's structure and ground state.", "A crystal with this formula and space group has been made, but this one began from another, predicted structure, and needn't have the same arrangement of atoms.", "The gap in r²SCAN is typically 20 to 30% too narrow, by our tests."], "values": {"mean_charges_e": {"Zn": 1.44, "As": 2.87, "O": -1.23}, "mean_basin_volumes_Å3": {"Zn": 9.7, "As": 7.5, "O": 14.5}}, "structure": {"cell": {"a": 7.063, "b": 8.388, "c": 9.681, "beta": 108.44}, "sites": [["Zn", "8f", 0.0351, 0.1848, 0.4834], ["As", "8f", 0.2084, 0.4969, 0.7042], ["O", "4e", 0, 0.565, 0.25], ["O", "8f", 0.1059, 0.0125, 0.6365], ["O", "8f", 0.172, 0.3409, 0.1022], ["O", "8f", 0.2472, 0.3353, 0.6136]], "relaxed_in": "r²SCAN", "starting_structure": "a calculated one from the Alexandria database"}, "ground_state": {"method": "r²SCAN", "program": "our DFT code", "energy_above_hull_meV_per_atom": 1, "magnetic_order": "none"}, "run_times": {"this_property": ["Our DFT code, r²SCAN single point with Bader charges (22 atoms, 144 k-points): 12 s on 16 vCPUs (AMD EPYC)."]}}